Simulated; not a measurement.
{"material": "amorphous SiO₂/largely crystalline HfO₂ with an oxide layer of 50% Ba and 50% Y, at 3.6×10¹⁴ cations/cm²", "family": "thinner and thicker dipole layers between amorphous silica and largely crystalline hafnia", "design": {"dopant": "Y", "codopant": "Ba", "share": 50, "cations": 4}, "added_cations_1e14_per_cm2": {"Ba": 1.81, "Y": 1.81}, "method": "Learned potentials made this structure. NEP89 quenched the two films, and PET-MAD relaxed them, and then, with every mass set to 25 u, melted the middle of the stack at 5000 K, held it at 3200 K for 4.5 ps, cooled it to 1400 K in 9 ps and then to 100 K, and relaxed it. r²SCAN at 500 eV (PAW, Γ point, dipole correction) then relaxed it for up to 12 steps, towards 0.12 eV/Å. Atoms tagged 0 stayed where the potentials put them, and those tagged 2 moved as one body. The undoped stacks' and crystalline oxides' values were calculated beforehand in the DFT code, with the same PAW files. A threshold shift is the vacuum step of a blank, which is the same stack with a layer of HfO₂, less this stack's. The blank's layer has as many cations as this one. What HSE06 adds to the blank is taken from a blank with eight. No cell was tested for whether bonds still join the silica to the hafnia.", "check_against_measurements": "At this dose the method failed its check. With La, Al and Y, mean shifts from the blank were 0.165 V off, where predicting no shift gives 0.166, though the three came out in the measured order. From the stack with no layer, which wasn't the check's zero, they were 0.05 V off. The measured values were interpolated or scaled from other doses, and the other elements and quantities are unchecked at this one. No measured shift was compared for Ba. Measured with Y alone, in other stacks: −0.14 V for 0.1 nm of its oxide, and −0.22 V for 0.7 nm (Zheng et al., IEEE Transactions on Electron Devices, 2022).", "limits": "There is no silicon channel, gate metal or fixed charge, and the layer was put at the interface by hand. The potentials have no explicit long-range electrostatics. PET-MAD's energies favour large dipoles more than r²SCAN's do, so it probably exaggerates differences between layers. The slab's free faces can set its gap. The melt's height is fixed by an assumed volume for each oxide, which the added thickness mostly repeats.", "note": "This is one small glass. Its step scatters from glass to glass by 0.6 to 1.2 V, depending on the layer, so only the mean of many is a prediction. A state's shares are as the DFT code divides it among the atoms, and another division would give other shares.", "zero_of_the_shifts": "The blank only adds HfO₂ to HfO₂, which should shift nothing, yet its vacuum step lies 0.21 ± 0.05 V from that of the stack with no layer, for an unknown cause. So the zero of these shifts is unsure by about that much, and those from the blank were mostly more negative than the measured ones.", "threshold_shift_of_all_cells_V": {"mean": -0.535, "standard_error": 0.074, "cells": 128, "mean_from_the_stack_with_no_layer": -0.322}, "r2SCAN": {"vacuum_step_hafnia_less_silica_eV": -0.722, "slab_gap_eV": 4.435, "highest_filled_state_shares": {"Si": 0.0, "O": 0.95, "Hf": 0.04, "Y": 0.0, "Ba": 0.0}, "lowest_empty_state_shares": {"Si": 0.07, "O": 0.56, "Hf": 0.08, "Y": 0.15, "Ba": 0.15}, "threshold_shift_V": -1.686, "largest_force_left_eV_per_angstrom": 0.105, "dopants": {"Ba": {"effective_coordination_number": 5.39, "oxygen_bond_angstrom": 2.696, "share_of_its_oxygens_on_Si": 0.38, "share_of_its_oxygens_on_Hf": 0.69}, "Y": {"effective_coordination_number": 5.42, "oxygen_bond_angstrom": 2.297, "share_of_its_oxygens_on_Si": 0.6, "share_of_its_oxygens_on_Hf": 0.5}}, "Si_O_Si_bridges": 41, "oxygens_on_one_Si": 14, "O_O_bonds": 0}, "structure_from_the_learned_potentials": {"cell_angstrom": [10.5, 10.5, 28.0], "elements": "Si O O O O O Si O O O O O Si Si O Si O O O Si O O O Si O Si Si Si O O Si Si O Si Si Si O O O Si Si O Si O O Si O O O O O Si O Si O O O O Si O Si O Si O O O O O O O O O O O O O O O Hf Hf O O O O O Hf Hf Hf Hf O O O O O O O Hf O Hf Hf O Hf O Hf Hf O O O O O Hf O O O O O O Hf O O O Hf O O Hf Hf O Hf O O Hf O Hf Hf O Hf O O O O O O Hf Hf Y Y O O O Ba O Ba O", "tags": "110111110011111110000100100001110110001000001000001010101010001011100111111222121221212111212211212222212221112112122112121111122212212211122211111111111", "positions_angstrom": [[9.451, 2.455, 11.545], [1.74, 4.544, 12.785], [5.498, 1.942, 7.757], [5.555, 7.656, 11.726], [8.349, 1.41, 12.07], [3.65, 7.995, 9.909], [2.564, 6.877, 9.374], [0.224, 4.122, 14.737], [8.62, 5.064, 6.657], [3.021, 6.167, 7.963], [2.15, 2.208, 14.28], [6.491, 4.086, 11.158], [5.042, 8.563, 10.507], [5.39, 3.654, 12.276], [6.026, 6.833, 14.054], [9.258, 3.944, 15.377], [7.756, 6.243, 11.959], [2.45, 4.68, 5.754], [6.457, 4.384, 7.986], [3.416, 8.642, 6.218], [3.221, 0.674, 7.397], [8.027, 5.665, 9.374], [1.993, 8.897, 7.014], [6.089, 3.212, 6.935], [8.179, 5.155, 15.303], [8.752, 9.887, 7.279], [2.376, 6.126, 6.448], [6.188, 8.374, 7.769], [5.011, 3.895, 5.931], [3.765, 1.588, 9.862], [2.786, 5.468, 12.01], [4.055, 0.915, 11.303], [9.232, 0.253, 5.98], [7.815, 5.016, 10.875], [2.303, 1.946, 17.956], [0.744, 7.982, 7.541], [3.233, 3.182, 7.75], [9.786, 8.64, 7.452], [1.136, 7.616, 9.08], [7.53, 5.58, 7.773], [8.826, 3.444, 6.558], [0.48, 1.343, 7.597], [0.002, 1.269, 6.038], [3.533, 9.895, 5.188], [2.329, 5.741, 10.478], [3.462, 3.5, 6.15], [7.404, 2.807, 6.087], [4.726, 8.61, 7.151], [8.807, 0.345, 8.598], [3.287, 2.171, 5.244], [7.641, 8.728, 13.082], [3.953, 1.818, 8.299], [2.941, 6.939, 12.677], [2.821, 0.724, 5.791], [4.121, 4.564, 11.91], [9.991, 2.781, 5.631], [5.084, 1.98, 12.117], [9.069, 2.975, 8.1], [6.846, 7.359, 12.718], [6.768, 6.92, 7.351], [9.789, 1.638, 8.658], [0.836, 6.633, 6.61], [1.17, 3.32, 13.668], [7.237, 9.408, 7.105], [5.09, 10.132, 11.046], [10.204, 1.872, 10.194], [0.15, 2.473, 12.665], [3.229, 7.18, 5.537], [1.272, 0.677, 5.277], [9.03, 3.997, 11.237], [4.332, 4.21, 16.863], [6.171, 8.538, 9.36], [0.845, 9.303, 18.194], [9.103, 5.295, 19.199], [8.676, 0.304, 17.019], [10.119, 5.407, 22.763], [2.062, 5.413, 22.802], [7.63, 3.665, 20.994], [5.191, 10.357, 18.678], [0.914, 0.157, 22.383], [0.943, 1.663, 18.811], [10.156, 3.657, 20.806], [2.063, 8.906, 22.802], [9.083, 7.05, 17.21], [4.863, 5.419, 22.744], [9.864, 0.18, 18.684], [3.494, 8.912, 21.268], [0.041, 3.664, 18.771], [2.673, 5.524, 17.432], [3.547, 9.209, 19.144], [4.865, 1.918, 22.746], [3.628, 2.022, 18.963], [10.156, 7.159, 20.806], [4.904, 7.164, 20.786], [2.475, 0.78, 16.858], [9.005, 2.029, 19.176], [8.747, 5.415, 21.29], [6.443, 5.22, 18.993], [8.746, 1.915, 21.29], [0.914, 7.16, 22.385], [7.632, 7.167, 20.995], [6.155, 0.167, 22.378], [4.863, 8.916, 22.742], [2.63, 8.934, 17.256], [0.915, 3.658, 22.385], [2.376, 0.159, 20.984], [4.904, 3.662, 20.789], [6.347, 6.49, 16.846], [3.85, 6.059, 15.24], [3.824, 5.298, 19.126], [6.156, 3.666, 22.377], [1.07, 5.474, 18.782], [9.076, 8.9, 19.23], [7.303, 5.416, 22.807], [6.109, 1.649, 18.191], [2.378, 3.662, 20.987], [10.119, 8.915, 22.762], [3.963, 7.752, 14.139], [4.625, 9.917, 16.82], [2.065, 1.908, 22.802], [1.473, 7.19, 17.057], [6.156, 7.166, 22.374], [8.642, 2.5, 15.04], [3.871, 7.266, 17.507], [5.378, 6.961, 18.729], [7.99, 5.378, 17.517], [6.302, 8.744, 18.682], [3.495, 1.911, 21.27], [7.306, 1.918, 22.812], [7.628, 0.168, 20.996], [5.266, 3.591, 18.543], [7.303, 8.918, 22.808], [3.494, 5.414, 21.27], [7.436, 1.784, 16.494], [2.375, 7.162, 20.983], [8.746, 8.917, 21.288], [2.672, 9.051, 15.109], [1.87, 3.472, 17.502], [6.727, 3.732, 16.892], [4.903, 0.165, 20.789], [10.123, 1.908, 22.758], [10.154, 0.155, 20.803], [10.463, 7.332, 18.563], [5.648, 5.103, 15.419], [3.956, 0.572, 15.065], [6.712, 0.25, 12.964], [2.84, 0.439, 12.167], [6.319, 0.956, 15.096], [4.971, 9.517, 13.851], [7.393, 8.656, 16.025], [9.489, 3.898, 17.04], [0.788, 0.031, 13.378], [5.756, 3.849, 13.827]]}, "structure_after_r2SCAN": {"cell_angstrom": [10.5, 10.5, 28.0], "elements": "Si O O O O O Si O O O O O Si Si O Si O O O Si O O O Si O Si Si Si O O Si Si O Si Si Si O O O Si Si O Si O O Si O O O O O Si O Si O O O O Si O Si O Si O O O O O O O O O O O O O O O Hf Hf O O O O O Hf Hf Hf Hf O O O O O O O Hf O Hf Hf O Hf O Hf Hf O O O O O Hf O O O O O O Hf O O O Hf O O Hf Hf O Hf O O Hf O Hf Hf O Hf O O O O O O Hf Hf Y Y O O O Ba O Ba O", "tags": "110111110011111110000100100001110110001000001000001010101010001011100111111222121221212111212211212222212221112112122112121111122212212211122211111111111", "positions_angstrom": [[9.567, 2.485, 11.515], [1.975, 4.429, 12.678], [5.498, 1.942, 7.757], [5.589, 7.671, 11.698], [8.426, 1.473, 12.002], [3.654, 7.998, 9.894], [2.566, 6.881, 9.364], [0.353, 4.208, 14.554], [8.62, 5.064, 6.657], [3.021, 6.167, 7.963], [2.239, 2.188, 14.266], [6.664, 4.014, 11.042], [5.049, 8.568, 10.48], [5.518, 3.658, 12.136], [6.178, 6.878, 13.966], [9.391, 4.005, 15.194], [7.829, 6.258, 11.865], [2.45, 4.68, 5.754], [6.457, 4.384, 7.986], [3.416, 8.642, 6.218], [3.221, 0.674, 7.397], [8.111, 5.659, 9.323], [1.993, 8.897, 7.014], [6.089, 3.212, 6.935], [8.286, 5.189, 15.116], [8.752, 9.887, 7.279], [2.376, 6.126, 6.448], [6.188, 8.374, 7.769], [5.011, 3.895, 5.931], [3.725, 1.591, 9.856], [2.926, 5.438, 11.909], [4.091, 0.926, 11.282], [9.232, 0.253, 5.98], [7.944, 5.007, 10.821], [2.462, 1.974, 17.76], [0.744, 7.982, 7.541], [3.233, 3.182, 7.75], [9.786, 8.64, 7.452], [1.139, 7.626, 9.08], [7.53, 5.58, 7.773], [8.826, 3.444, 6.558], [0.48, 1.343, 7.597], [0.002, 1.269, 6.038], [3.533, 9.895, 5.188], [2.336, 5.717, 10.427], [3.462, 3.5, 6.15], [7.404, 2.807, 6.087], [4.726, 8.61, 7.151], [8.807, 0.345, 8.598], [3.287, 2.171, 5.244], [7.764, 8.762, 12.916], [3.953, 1.818, 8.299], [3.053, 6.903, 12.583], [2.821, 0.724, 5.791], [4.308, 4.621, 11.693], [9.991, 2.781, 5.631], [5.161, 1.993, 12.02], [9.069, 2.975, 8.1], [6.952, 7.395, 12.614], [6.768, 6.92, 7.351], [9.789, 1.638, 8.658], [0.836, 6.633, 6.61], [1.305, 3.293, 13.591], [7.237, 9.408, 7.105], [5.097, 10.144, 10.959], [10.277, 1.882, 10.158], [0.282, 2.434, 12.607], [3.229, 7.18, 5.537], [1.272, 0.677, 5.277], [9.196, 4.047, 11.221], [4.5, 4.229, 16.684], [6.19, 8.522, 9.352], [0.999, 9.344, 17.984], [9.291, 5.358, 18.996], [8.865, 0.327, 16.783], [10.298, 5.449, 22.553], [2.24, 5.455, 22.592], [7.808, 3.707, 20.784], [5.349, 10.394, 18.481], [1.092, 0.199, 22.173], [1.11, 1.703, 18.625], [10.335, 3.699, 20.596], [2.242, 8.948, 22.592], [9.24, 7.096, 16.996], [5.042, 5.461, 22.534], [10.034, 0.216, 18.474], [3.673, 8.954, 21.058], [0.222, 3.704, 18.566], [2.837, 5.562, 17.223], [3.713, 9.235, 18.95], [5.044, 1.96, 22.536], [3.794, 2.058, 18.753], [10.334, 7.201, 20.596], [5.083, 7.206, 20.576], [2.622, 0.786, 16.683], [9.166, 2.076, 18.942], [8.926, 5.457, 21.08], [6.616, 5.271, 18.82], [8.925, 1.957, 21.08], [1.093, 7.202, 22.175], [7.811, 7.209, 20.785], [6.333, 0.209, 22.168], [5.042, 8.958, 22.532], [2.787, 8.972, 17.076], [1.094, 3.7, 22.175], [2.554, 0.201, 20.774], [5.082, 3.704, 20.58], [6.491, 6.521, 16.675], [3.992, 6.07, 15.073], [4.002, 5.346, 18.916], [6.335, 3.708, 22.167], [1.248, 5.512, 18.571], [9.243, 8.942, 19.016], [7.482, 5.458, 22.597], [6.285, 1.673, 18.008], [2.557, 3.704, 20.778], [10.298, 8.957, 22.552], [4.102, 7.765, 14.0], [4.774, 9.953, 16.631], [2.244, 1.95, 22.592], [1.626, 7.231, 16.854], [6.335, 7.208, 22.164], [8.808, 2.545, 14.879], [4.031, 7.31, 17.291], [5.526, 7.001, 18.53], [8.155, 5.434, 17.344], [6.463, 8.789, 18.474], [3.674, 1.953, 21.06], [7.485, 1.96, 22.602], [7.807, 0.21, 20.786], [5.45, 3.63, 18.366], [7.482, 8.96, 22.598], [3.673, 5.456, 21.06], [7.607, 1.82, 16.33], [2.554, 7.204, 20.773], [8.925, 8.959, 21.079], [2.802, 9.073, 14.931], [2.034, 3.498, 17.296], [6.9, 3.767, 16.731], [5.081, 0.207, 20.579], [10.302, 1.95, 22.549], [10.333, 0.197, 20.593], [10.618, 7.366, 18.354], [5.806, 5.124, 15.274], [4.075, 0.61, 14.884], [6.822, 0.274, 12.842], [2.944, 0.452, 12.239], [6.472, 1.006, 14.945], [5.134, 9.532, 13.734], [7.489, 8.707, 15.87], [9.653, 3.974, 16.846], [0.85, -0.004, 13.459], [5.873, 3.874, 13.677]]}, "run_times": ["melt and quench of 2 cells with the learned potential PET-MAD, 64 runs (153 atoms): 1,870 to 5,090 s each on 4 vCPUs (AMD EPYC, Intel Xeon).", "r²SCAN relaxation, 128 runs (153 atoms): 103 to 1,250 s each on 16 vCPUs (AMD EPYC, Intel Xeon).", "HSE06 single point, 4 runs (153 atoms): 381 to 768 s each on 16 vCPUs (AMD EPYC, Intel Xeon)."]}